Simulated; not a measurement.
{"formula": "Ba2SiTe2Se2", "space_group": "P2_1/m", "property": "band gap under pressure", "method": {"name": "r²SCAN+rVV10, from cells of slightly less and more volume with the shape and atoms relaxed, at 0 K", "program": "dft", "known_error": "In our tests of r²SCAN on nine mostly stiff crystals without moments, the gap's dE/d ln V was on average 1.0 eV from the measured one and its dE/dP 7 meV per GPa, though a soft crystal's error per GPa can be many times that."}, "notes": ["The slopes leave out spin–orbit coupling, which can change them.", "The remaining notes are on the crystal's structure and ground state.", "The gap in r²SCAN+rVV10 is typically 20 to 30% too narrow, by our tests.", "With spin–orbit coupling a gap in r²SCAN+rVV10 is usually too narrow, so it needn't be nearer the real one than the gap without."], "caution": "Some of these results are doubtful; see the notes after them.", "values": {"gap_slope_with_pressure_meV_per_GPa": -50.6, "gap_slope_with_log_volume_eV": 1.53, "least_direct_gap_slope_with_log_volume_eV": 0.85, "hydrostatic_bulk_modulus_GPa": 30.2}, "structure": {"cell": {"a": 7.318, "b": 7.169, "c": 9.363, "beta": 108.69}, "sites": [["Ba", "2e", 0.2111, 0.25, 0.0485], ["Ba", "2e", 0.2442, 0.25, 0.5628], ["Si", "2e", 0.7959, 0.25, 0.2057], ["Te", "2e", 0.6019, 0.25, 0.3835], ["Te", "2e", 0.6282, 0.25, 0.9261], ["Se", "4f", 0.0037, 0.4998, 0.7393]], "relaxed_in": "r²SCAN+rVV10", "starting_structure": "a calculated one from the Open Quantum Materials Database"}, "ground_state": {"method": "r²SCAN+rVV10", "program": "dft", "energy_above_hull_meV_per_atom": 0, "band_gap_eV": 1.88, "band_gap_with_spin_orbit_eV": 1.75, "magnetic_order": "none"}, "notes_on_the_results": {"notes": ["With 2% less and more volume (steps of 0.02 in ln V), and the shape and atoms relaxed, the pressure changes by +0.63 and −0.58 GPa, which is a bulk modulus of 30.2 GPa. Each 1% of volume changes a by 0.42%, b by 0.30% and c by 0.24%, and the angles too.", "The r²SCAN+rVV10 gap changes by −33 meV when squeezed and by +29 meV when stretched, so dE/d ln V is 1.53 eV and dE/dP is −50.6 meV per GPa.", "The least direct gap changes by −18 meV when squeezed and by +15 meV when stretched, so its dE/d ln V is 0.85 eV and its dE/dP is −28.0 meV per GPa.", "A slope of under 1 eV in the volume is within the method's error, so even its sign is unsure."]}, "run_times": {"this_property": ["r²SCAN+rVV10 relaxation in a fixed cell, 7 runs (14 atoms, 90 k-points): from 14 s (1 step) to 32 s (5 steps) on 16 vCPUs (AMD EPYC), summing to 2.8 min.", "r²SCAN+rVV10 single point with band energies, 3 runs (14 atoms, 24 k-points): from 10 s (bands at 33 k-points) to 12 s (bands at 37 k-points) on 16 vCPUs (AMD EPYC), summing to 33 s.", "Together these used 53 vCPU-minutes."]}}